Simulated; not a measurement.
{"formula": "C27H24FeN2", "space_group": "P1", "property": "orbital make-up of the electronic states", "method": {"name": "r²SCAN+rVV10, with Löwdin's projections of the states", "program": "our DFT code", "known_error": "In our tests on 61 crystals, our DFT code and VASP agreed within 0.05 eV on a centre and 1 point on a share nine times in ten, but another choice of orbitals often changes a share by 10 to 60% of itself, and typically moves a centre by 0.1 eV, or by 0.3 for an early metal's d and 0.7 for a metal's p."}, "notes": ["Our DFT code projects the states on free atoms' orbitals, made orthogonal by Löwdin's method, and our own script averages over energy, so counts and shares are approximate.", "A shell's centre is the mean energy of the middle 80% of its filled states, over all its element's atoms, and its marks are the means around their 10% and 90% points. Its count includes its share of the bonds, so a formally empty shell has one too.", "Energies are from the valence-band top, and states are counted down to −12 eV. A shell may have gaps between its marks, so its centre is a mean and needn't be a level. Weight in a distant band can pull a mark far out, and the centre too.", "The shares of the highest filled and the lowest empty state are means over any states that are degenerate with them. Those within 0.3 eV can differ, since a flatter band nearby can outweigh that state.", "The rest of the states lies in shells that aren't named, such as most elements' outer s, or in no orbital, as between the atoms. Most metals' empty p shells aren't projected on, so their neighbours' counts and shares take in part of that weight.", "The remaining notes are on the crystal's structure and ground state.", "In a crystal of molecules, the gap in r²SCAN+rVV10 was typically 35 to 45% narrower than by G₀W₀ in our tests."], "caution": "Some of these results are doubtful; see the notes after them.", "values": {"filled_shells": {"N 2p": {"electrons_per_atom": 3.3, "centre_eV": -4.44, "lower_mark_eV": -9.1, "upper_mark_eV": -0.6}, "H 1s": {"electrons_per_atom": 0.7, "centre_eV": -6.62, "lower_mark_eV": -10.0, "upper_mark_eV": -4.1}, "Fe 3d": {"electrons_per_atom": 6.7, "centre_eV": -0.62, "lower_mark_eV": -3.7, "upper_mark_eV": 0.0}, "C 2p": {"electrons_per_atom": 2.8, "centre_eV": -5.53, "lower_mark_eV": -9.7, "upper_mark_eV": -1.9}}, "shares_within_0.3_eV_of_the_valence_band_top_percent": {"Fe 3d": 79, "C 2p": 19, "N 2p": 1, "the rest": 1}, "shares_within_0.3_eV_of_the_conduction_band_bottom_percent": {"C 2p": 92, "Fe 3d": 2, "H 1s": 1, "the rest": 5}, "shares_of_the_highest_filled_state_percent": {"Fe 3d": 79, "C 2p": 19, "N 2p": 1, "the rest": 1}, "shares_of_the_lowest_empty_state_percent": {"C 2p": 91, "Fe 3d": 3, "H 1s": 1, "the rest": 5}}, "structure": {"cell": {"a": 7.163, "b": 8.638, "c": 9.72, "alpha": 115.19, "beta": 112.27, "gamma": 91.06}, "sites": [["N", "1a", 0.0134, 0.0025, 0.0048], ["N", "1a", 0.4555, 0.7416, 0.9306], ["H", "1a", 0.0048, 0.6631, 0.2765], ["H", "1a", 0.0451, 0.2564, 0.6192], ["H", "1a", 0.1423, 0.9981, 0.2312], ["H", "1a", 0.0866, 0.3698, 0.1671], ["H", "1a", 0.1381, 0.2186, 0.8984], ["H", "1a", 0.1423, 0.6353, 0.7813], ["H", "1a", 0.2261, 0.8342, 0.7901], ["H", "1a", 0.3113, 0.5841, 0.9898], ["H", "1a", 0.2867, 0.6371, 0.6687], ["H", "1a", 0.2869, 0.9294, 0.4661], ["H", "1a", 0.3381, 0.1877, 0.1459], ["H", "1a", 0.3518, 0.2502, 0.5089], ["H", "1a", 0.3713, 0.1579, 0.7481], ["H", "1a", 0.398, 0.8066, 0.1453], ["H", "1a", 0.5128, 0.8516, 0.7292], ["H", "1a", 0.5758, 0.6673, 0.1211], ["H", "1a", 0.7038, 0.1597, 0.2202], ["H", "1a", 0.6956, 0.4907, 0.638], ["H", "1a", 0.7242, 0.3431, 0.022], ["H", "1a", 0.6882, 0.0262, 0.3783], ["H", "1a", 0.8284, 0.8519, 0.2059], ["H", "1a", 0.9097, 0.7156, 0.527], ["H", "1a", 0.927, 0.5493, 0.9549], ["H", "1a", 0.9866, 0.4231, 0.4129], ["Fe", "1a", 0.7294, 0.2065, 0.7067], ["C", "1a", 0.0085, 0.1421, 0.7778], ["C", "1a", 0.1641, 0.6503, 0.3107], ["C", "1a", 0.2084, 0.4873, 0.2501], ["C", "1a", 0.2687, 0.7111, 0.7848], ["C", "1a", 0.3239, 0.8014, 0.4182], ["C", "1a", 0.4157, 0.4688, 0.2946], ["C", "1a", 0.4351, 0.6996, 0.054], ["C", "1a", 0.4645, 0.3022, 0.2303], ["C", "1a", 0.4725, 0.3037, 0.6354], ["C", "1a", 0.4826, 0.2553, 0.7613], ["C", "1a", 0.5285, 0.7901, 0.4656], ["C", "1a", 0.5787, 0.6218, 0.4039], ["C", "1a", 0.6362, 0.8295, 0.959], ["C", "1a", 0.6488, 0.8775, 0.8409], ["C", "1a", 0.6667, 0.287, 0.2723], ["C", "1a", 0.6548, 0.4317, 0.7036], ["C", "1a", 0.6706, 0.3541, 0.9071], ["C", "1a", 0.7001, 0.9457, 0.5706], ["C", "1a", 0.7772, 0.4624, 0.8712], ["C", "1a", 0.7851, 0.6006, 0.4449], ["C", "1a", 0.7703, 0.041, 0.5033], ["C", "1a", 0.8217, 0.8779, 0.105], ["C", "1a", 0.8276, 0.4369, 0.3811], ["C", "1a", 0.8364, 0.9599, 0.8668], ["C", "1a", 0.8494, 0.0092, 0.743], ["C", "1a", 0.9592, 0.1616, 0.6304], ["C", "1a", 0.9992, 0.9616, 0.1191]], "relaxed_in": "r²SCAN+rVV10", "starting_structure": "a measured one from the Crystallography Open Database"}, "ground_state": {"method": "r²SCAN+rVV10", "program": "our DFT code", "energy_above_hull_meV_per_atom": 173, "magnetic_order": "none"}, "notes_on_the_results": {"notes": ["What a shell has below the lowest energy that is counted, as in the 2s bands of N, O and F, is left out, so its count can be short. That limit may run through a band here, so the marks and centres of H 1s may depend on it."]}, "run_times": {"this_property": ["Our DFT code, r²SCAN+rVV10 single point with density of states (54 atoms, 4×4×4 k-mesh, 504-point k-mesh for the density of states): 4.1 min on 16 vCPUs (AMD EPYC)."]}}